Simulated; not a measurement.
{"formula": "Ca2Pd3Ga4Al", "space_group": "P-4m2", "property": "Bader charges", "method": {"name": "r²SCAN, with Bader's analysis of the density", "program": "our DFT code", "known_error": "In our tests on over 100 crystals, our DFT code's and VASP's mean charges of an element differed by 0.01 e in the median, and by about 0.3 e at most, in perchlorates, where our DFT code's match a calculation with all the electrons."}, "notes": ["Sites are numbered by element in the order of the structure's list, and are given only where an element's atoms differ by 0.05 e or more.", "A Bader charge is not an oxidation state: in a salt it's usually smaller, and in an alloy it also counts how the atoms share the space.", "Our own script averages the atoms' charges, and gives any maximum of the density on a bond between two like atoms of a non-metal or metalloid to those atoms.", "Electrons between the atoms, as in an electride, count as an atom's unless the density has a maximum there."], "structure": {"cell": {"a": 4.138, "c": 11.033}, "sites": [["Ca", "2g", 0, 0.5, 0.2516], ["Pd", "1a", 0, 0, 0], ["Pd", "2g", 0, 0.5, 0.6325], ["Ga", "1c", 0.5, 0.5, 0.5], ["Ga", "1d", 0, 0, 0.5], ["Ga", "2g", 0, 0.5, 0.8594], ["Al", "1b", 0.5, 0.5, 0]], "relaxed_in": "r²SCAN", "starting_structure": "a calculated one from the Alexandria database"}, "values": {"mean_charges_e": {"Ca": 1.42, "Pd": -1.09, "Ga": -0.19, "Al": 1.17}, "charges_of_unlike_sites_e": {"Pd1": -1.0, "Pd2": -1.13, "Ga1": 0.29, "Ga2": 0.28, "Ga3": -0.66}, "mean_basin_volumes_Å3": {"Ca": 14.0, "Pd": 24.0, "Ga": 19.2, "Al": 12.1}}, "ground_state": {"method": "r²SCAN", "program": "our DFT code", "energy_above_hull_meV_per_atom": 71, "magnetic_order": "none"}, "run_times": {"this_property": ["Our DFT code, r²SCAN single point with Bader charges (10 atoms, 432 k-points): 33 s on 4 vCPUs (AMD EPYC)."]}}